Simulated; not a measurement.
{"series": "Capture at the levels of Zn_Ga in β-Ga₂O₃", "what_changes": "the charge", "about": "These values are gathered from the members' own records, and the series may have further members that aren't given here. A pair of members is compared in the methods that have both. The methods disagree on it if two put it in opposite orders, each by more than any stated margin, and it's otherwise too close to tell if one is within that margin. Signs are counted likewise. A percentage is null where the mean size is within the margin. Agreement between methods doesn't show that they're right.", "quantities": [{"quantity": "the level above the valence band, in eV", "methods_and_checks": ["DFT, in supercells of 120 to 224 sites, with the screened hybrid HSE06, r²SCAN with 1/ε∞ of exact exchange (DD-r²SCAN), the middle-range hybrid HISS and plain r²SCAN. Each has its own band edges and its own curves, along the line between the two charges' minima. A small v is a vacancy. HSE06's levels passed their lab check, missing 55 measured ones, mostly in Si, Ge and GaN, by 0.13 eV on average (10% of the gap), while HISS's and r²SCAN's failed it. HSE06's differences within a host missed by 0.14 eV, nearly their own mean size, its only three in oxides were about 0.4 eV too shallow, and no gate oxide or silicon nitride was checked."], "members": [{"member": "(+1/0)", "note": "It lies on site 1 of Ga's 2 kinds (4 O at a mean 1.84 Å in the crystal). Its own record has further notes. It's outside the gap in r²SCAN.", "HSE06": 0.7, "DD-r²SCAN": 1.43, "HISS": 1.23, "r²SCAN": -0.01}, {"member": "(0/-1)", "note": "It lies on site 1 of Ga's 2 kinds (4 O at a mean 1.84 Å in the crystal). Its own record has further notes.", "HSE06": 1.01, "DD-r²SCAN": 1.81, "HISS": 1.65, "r²SCAN": 0.4}], "agreement": {"margin": 0.03, "all methods": {"on_each_member's_sign": {"disagree": 0}, "on_each_pair's_order": {"disagree": 0}}, "DD-r²SCAN against HSE06": {"on_each_member's_sign": {"agree": 2, "disagree": 0}, "on_each_pair's_order": {"disagree": 0}, "mean_difference": 0.765, "mean_absolute_difference_as_percent_of_the_mean_size": 89.5, "mean_absolute_difference_in_changes_between_members_as_percent_of_their_mean_size": 22.6}, "HISS against HSE06": {"on_each_member's_sign": {"agree": 2, "disagree": 0}, "on_each_pair's_order": {"disagree": 0}, "mean_difference": 0.585, "mean_absolute_difference_as_percent_of_the_mean_size": 68.4, "mean_absolute_difference_in_changes_between_members_as_percent_of_their_mean_size": 35.5}, "r²SCAN against HSE06": {"on_each_member's_sign": {"disagree": 0}, "on_each_pair's_order": {"disagree": 0}, "mean_difference": -0.66, "mean_absolute_difference_as_percent_of_the_mean_size": 77.2, "mean_absolute_difference_in_changes_between_members_as_percent_of_their_mean_size": 32.3}}}, {"quantity": "the mean of the two charges' relaxation energies, in eV", "methods_and_checks": ["DFT, in supercells of 120 to 224 sites, with the screened hybrid HSE06, r²SCAN with 1/ε∞ of exact exchange (DD-r²SCAN), the middle-range hybrid HISS and plain r²SCAN. Each has its own band edges and its own curves, along the line between the two charges' minima. A small v is a vacancy. These missed their lab check: 20 in HSE06, mostly in GaN, were too large by 0.17 eV on average (53% of their mean), as an offset and not a factor, though changes within a host were good to 28%."], "members": [{"member": "(+1/0)", "note": "It lies on site 1 of Ga's 2 kinds (4 O at a mean 1.84 Å in the crystal). Its own record has further notes. HSE06's and r²SCAN's rest on an extended curve.", "HSE06": 1.16, "DD-r²SCAN": 1.32, "HISS": 1.39, "r²SCAN": 0.63}, {"member": "(0/-1)", "note": "It lies on site 1 of Ga's 2 kinds (4 O at a mean 1.84 Å in the crystal). Its own record has further notes. r²SCAN's rests on an extended curve.", "HSE06": 1.09, "DD-r²SCAN": 1.34, "HISS": 1.42, "r²SCAN": 0.5}], "agreement": {"margin": 0.03, "all methods": {"on_each_member's_sign": {"agree": 2, "disagree": 0}, "on_each_pair's_order": {"agree": 0, "disagree": 0}}, "DD-r²SCAN against HSE06": {"on_each_member's_sign": {"agree": 2, "disagree": 0}, "on_each_pair's_order": {"agree": 0, "disagree": 0}, "mean_difference": 0.205, "mean_absolute_difference_as_percent_of_the_mean_size": 18.2, "mean_absolute_difference_in_changes_between_members_as_percent_of_their_mean_size": 128.6}, "HISS against HSE06": {"on_each_member's_sign": {"agree": 2, "disagree": 0}, "on_each_pair's_order": {"agree": 0, "disagree": 0}, "mean_difference": 0.28, "mean_absolute_difference_as_percent_of_the_mean_size": 24.9, "mean_absolute_difference_in_changes_between_members_as_percent_of_their_mean_size": 142.9}, "r²SCAN against HSE06": {"on_each_member's_sign": {"agree": 2, "disagree": 0}, "on_each_pair's_order": {"disagree": 0}, "mean_difference": -0.56, "mean_absolute_difference_as_percent_of_the_mean_size": 49.8, "mean_absolute_difference_in_changes_between_members_as_percent_of_their_mean_size": 85.7}}}, {"quantity": "the classical barrier to capturing an electron, in eV, where the level is in the gap and the curves give one under 2.5", "methods_and_checks": ["DFT, in supercells of 120 to 224 sites, with the screened hybrid HSE06, r²SCAN with 1/ε∞ of exact exchange (DD-r²SCAN), the middle-range hybrid HISS and plain r²SCAN. Each has its own band edges and its own curves, along the line between the two charges' minima. A small v is a vacancy. These missed their lab check: half of 16 in HSE06 were 0.12 to 2.3 eV where the measured activation energy is under 0.09, so a high one doesn't show that the real capture is slow."], "members": [{"member": "(+1/0)", "note": "It lies on site 1 of Ga's 2 kinds (4 O at a mean 1.84 Å in the crystal). Its own record has further notes. HSE06's, DD-r²SCAN's and HISS's rest on an extended curve."}, {"member": "(0/-1)", "note": "It lies on site 1 of Ga's 2 kinds (4 O at a mean 1.84 Å in the crystal). Its own record has further notes."}]}, {"quantity": "the classical barrier to capturing a hole, in eV, where the level is in the gap and the curves give one under 2.5", "methods_and_checks": ["DFT, in supercells of 120 to 224 sites, with the screened hybrid HSE06, r²SCAN with 1/ε∞ of exact exchange (DD-r²SCAN), the middle-range hybrid HISS and plain r²SCAN. Each has its own band edges and its own curves, along the line between the two charges' minima. A small v is a vacancy. These missed their lab check: half of 16 in HSE06 were 0.12 to 2.3 eV where the measured activation energy is under 0.09, so a high one doesn't show that the real capture is slow."], "members": [{"member": "(+1/0)", "note": "It lies on site 1 of Ga's 2 kinds (4 O at a mean 1.84 Å in the crystal). Its own record has further notes. HSE06's and DD-r²SCAN's rest on an extended curve.", "HSE06": 0.03, "DD-r²SCAN": 0.02, "HISS": 0.0}, {"member": "(0/-1)", "note": "It lies on site 1 of Ga's 2 kinds (4 O at a mean 1.84 Å in the crystal). Its own record has further notes. HSE06's, DD-r²SCAN's, HISS's and r²SCAN's rest on an extended curve.", "HSE06": 0.0, "HISS": 0.02, "r²SCAN": 0.0}]}]}